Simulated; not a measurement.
{"material": "amorphous In₇₉Zn₁₁Zr₁₀ oxide", "nominal_atomic_percent": {"In": 31.66, "O": 59.92, "Zn": 4.41, "Zr": 4.01}, "how_its_cells_were_made": "The learned potential PET-MAD-S 1.6 cooled 6 melts of about 101 atoms (starting temperature 3100 to 3500 K) at 69 to 700 K/ps, with its pressure corrected to DFT's, to 45% of their starting temperature, and then to 300 K in a few ps. VASP, in r²SCAN+rVV10 without spin, then relaxed each glass's atoms and volume at 0 K. Springs kept the hot anions from pairing. So fast a quench leaves more disorder than a real glass has, and the composition may really crystallise or unmix.", "cells": 6, "density": {"method": "The volume that VASP's r²SCAN+rVV10 gave after the learned potential's quench.", "known_error": "It was 4% from the measured density (root mean square) in 45 oxide glasses and dense films.", "g_per_cm3": 6.57}, "thermal_conductivity": {"method": "Calculated by the harmonic theory of Allen and Feldman, in r²SCAN+rVV10 without spin, by our plane-wave PAW DFT code. That relaxed each cell's atoms again at its volume, to 0.003 eV/Å, and found its force constants by perturbation theory, at 500 eV and Γ. They were interpolated to 4×4×4 wavevectors, with the long-ranged forces of the Born charges. A mode's diffusivity sums its couplings to the others by the heat flux, and we gave that sum's delta function a Gaussian's standard deviation of 0.96 to 1 meV, which is four spacings of the lower half of the modes. The modes have Bose–Einstein statistics, and the structure is frozen at every temperature. Anharmonicity, the long free paths of sound waves, any electrons' heat and a film's interfaces are left out.", "known_error": "It usually reads low, and it failed its check on films. For about 55 bulk oxide glasses at room temperature, it gave a median 0.8 of the measured value, and 0.65 to 1.1 for eight in ten. About a quarter of those were measured as diffusivities, which we multiplied by our own heat capacities. For 19 oxide and nitride films the median was 0.8 too, but that range was 0.5 to 1.6, and it predicted the changes between one laboratory's films no better than assuming none. In–Zn and In–Ga–Zn oxides read 0.45 to 0.75, and no oxide of Hf or Zr could be checked. Other temperatures are nearly unchecked, and the cold values can be much lower still, as Si₃N₄'s was at 100 K.", "numerical_tests": "In tests on three to fourteen oxide cells each, other k-points, a higher cutoff or HSE06 moved the value at 300 K by under 2%. Twice the atoms moved Al₂O₃'s by 2%, and SiO₂'s by −1 ± 8%. VASP's force constants, with our own sum, agreed within 3% in two cells.", "at_300_k_w_per_m_k": 0.818, "its_standard_error_over_the_cells": 0.02, "by_cell_at_300_k_w_per_m_k": {"1": 0.759, "2": 0.824, "3": 0.81, "4": 0.811, "5": 0.809, "6": 0.893}, "thermal_diffusivity_at_300_k_mm2_per_s": 0.328, "by_temperature_w_per_m_k": {"100 K": 0.455, "150 K": 0.601, "200 K": 0.702, "250 K": 0.771, "300 K": 0.818, "400 K": 0.874, "500 K": 0.904, "600 K": 0.921}}, "minimum_thermal_conductivity": {"method": "Cahill and Pohl's formula, for comparison, with the speeds of sound from Voigt's averages of VASP's r²SCAN+rVV10 elastic constants. For those a learned potential proposed how the ions follow a strain.", "known_error": "For about 75 oxides and nitrides, the value at 300 K was a median 1.0 times the measured one, and 0.7 to 1.6 for eight in ten. Such cells' Young's moduli average about a fifth under the measured ones, so the speeds are probably a tenth low.", "longitudinal_and_transverse_speeds_km_per_s": [5.05, 2.51], "at_300_k_w_per_m_k": 0.9, "at_high_temperature_w_per_m_k": 1.0}, "thermodynamics": {"method": "Our harmonic sums over the same r²SCAN+rVV10 modes of our DFT code, at constant volume.", "known_error": "They weren't checked against measurements. They leave out anharmonicity, expansion, the glass transition and the configurational entropy.", "heat_capacity_j_per_g_k": {"100 K": 0.173, "150 K": 0.25, "200 K": 0.308, "250 K": 0.35, "300 K": 0.379, "400 K": 0.415, "500 K": 0.434, "600 K": 0.446}, "vibrational_entropy_at_300_k_j_per_k_and_mole_of_atoms": 22.4, "zero_point_energy_mev_per_atom": 59.9}, "vibrations": {"method": "Our sums over the same harmonic r²SCAN+rVV10 modes and Allen–Feldman diffusivities of our DFT code, with the cells pooled. A participation ratio is 1 where all atoms share a mode's energy equally.", "known_error": "They weren't checked against measurements. In four cells of various glasses, VASP's wavenumbers agreed within about 5 cm⁻¹ (root mean square). So small a cell describes the lowest band poorly, and overstates a localised mode's participation ratio.", "columns": ["per cent of the modes", "their mean diffusivity in mm²/s", "per cent of the conductivity at 300 K", "their mean participation ratio at Γ", "per cent of the infrared intensity at Γ, by the Born charges of every cell"], "by_wavenumber_per_cm": {"0 to 50": [1.9, 0.843, 6.2, 0.17, 0.2], "50 to 100": [9.9, 0.459, 17.1, 0.28, 1.3], "100 to 150": [12.6, 0.417, 19.4, 0.31, 2.4], "150 to 200": [9.7, 0.396, 13.8, 0.36, 3.8], "200 to 250": [9.0, 0.27, 8.4, 0.37, 6.5], "250 to 300": [7.2, 0.208, 5.0, 0.34, 10.6], "300 to 350": [6.9, 0.231, 5.0, 0.28, 14.0], "350 to 400": [7.1, 0.276, 5.7, 0.28, 16.7], "400 to 450": [7.1, 0.293, 5.7, 0.29, 15.8], "450 to 500": [6.7, 0.276, 4.7, 0.29, 11.3], "500 to 550": [6.6, 0.251, 3.8, 0.27, 7.1], "550 to 600": [6.1, 0.217, 2.8, 0.24, 4.9], "600 to 650": [5.0, 0.184, 1.7, 0.16, 2.9], "650 to 700": [3.1, 0.105, 0.6, 0.11, 1.8], "700 to 750": [1.2, 0.032, 0.1, 0.04, 0.8]}}, "dielectric_response": {"method": "Perturbation theory in r²SCAN+rVV10 by our DFT code, on a shifted 2×2×2 mesh, with the ions' part from the harmonic modes at Γ. One soft mode can dominate that part in a cell, so these are medians over every cell.", "known_error": "These weren't themselves checked against measurements. In 356 oxide cells both constants were a median 2% above those of a method in VASP, whose static constant erred by about 25% against measured oxides. That one was 1.6 to 1.8 times too high for five of nine films with much La or Zr, and only 0.4 to 0.6 of the four highest measured constants, those of Nb₂O₅, SrTa₂O₆, LaLuO₃ and a bismuth borate.", "electronic_dielectric_constant": 4.48, "static_dielectric_constant": 16.1, "mean_born_charges_e": {"In": 3.26, "O": -2.21, "Zn": 2.14, "Zr": 4.95}}, "notes_on_the_results": {"remarks": ["4 of the 6 melts showed Bragg peaks at first, and ended amorphous only when cooled again, faster."]}, "run_times": ["r²SCAN+rVV10 relaxation, perturbation theory with a field and Allen–Feldman sums in our DFT code, 6 runs (100 to 102 atoms): 653 to 727 s each on 16 vCPUs (AMD EPYC)."]}